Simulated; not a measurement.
{"formula": "SrCo2(PO4)2", "space_group": "P-1", "property": "band gap and magnetic moments under pressure", "method": {"name": "r²SCAN+U (U = 2.3 eV on Co), from cells of slightly less and more volume with the shape and atoms relaxed, at 0 K", "program": "dft", "known_error": "In our tests of r²SCAN on nine mostly stiff crystals without moments, the gap's dE/d ln V was on average 1.0 eV from the measured one and its dE/dP 7 meV per GPa, though a soft crystal's error per GPa can be many times that, and those tests say nothing of a magnet's slopes."}, "notes": ["The remaining notes are on the crystal's structure and ground state.", "A crystal with this formula and space group has been made, but this one began from another, predicted structure, and needn't have the same arrangement of atoms.", "In our tests on oxides, the gap in r²SCAN with a U missed measured ones by 0.5 eV on average, and was about as often too wide as too narrow.", "r²SCAN+U can choose the wrong magnetic order, or give one to a crystal that really has none."], "structure": {"cell": {"a": 5.491, "b": 6.758, "c": 9.281, "alpha": 110.48, "beta": 101.31, "gamma": 98.18}, "sites": [["Sr", "2i", 0.25, 0.202, 0.448], ["Co", "2i", 0.1412, 0.8506, 0.058], ["Co", "2i", 0.4918, 0.3983, 0.149], ["P", "2i", 0.1077, 0.5767, 0.2647], ["P", "2i", 0.3408, 0.0262, 0.8015], ["O", "2i", 0.1202, 0.954, 0.8672], ["O", "2i", 0.1199, 0.4136, 0.1001], ["O", "2i", 0.1547, 0.4763, 0.7041], ["O", "2i", 0.1625, 0.8056, 0.2669], ["O", "2i", 0.2418, 0.9964, 0.6297], ["O", "2i", 0.322, 0.5467, 0.3841], ["O", "2i", 0.4557, 0.1129, 0.1874], ["O", "2i", 0.4886, 0.2638, 0.9145]], "relaxed_in": "r²SCAN+U (U = 2.3 eV on Co)", "starting_structure": "a calculated one from the Open Quantum Materials Database"}, "values": {"gap_slope_with_pressure_meV_per_GPa": -27.7, "gap_slope_with_log_volume_eV": 2.29, "least_direct_gap_slope_with_log_volume_eV": 2.29, "log_moment_slope_with_log_volume": 0.01, "hydrostatic_bulk_modulus_GPa": 82.7}, "ground_state": {"method": "r²SCAN+U", "program": "dft", "energy_above_hull_meV_per_atom": 0, "band_gap_eV": 3.33, "magnetic_order": "antiferromagnetic"}, "notes_on_the_results": {"notes": ["With 2% less and more volume (steps of 0.02 in ln V), and the shape and atoms relaxed, in the same magnetic order, the pressure changes by +1.78 and −1.53 GPa, which is a bulk modulus of 82.7 GPa. Each 1% of volume changes a by 0.18%, b by 0.55% and c by 0.37%, and the angles too.", "The r²SCAN+U gap changes by −45 meV when squeezed and by +46 meV when stretched, so dE/d ln V is 2.29 eV and dE/dP is −27.7 meV per GPa.", "The gap stays direct, so the least direct gap has nearly the same slope.", "The integral of the spin density's size, which is 0.46 μB per atom, changes by −0.01% when squeezed and by +0.01% when stretched, so d ln m/d ln V is 0.01."]}, "run_times": {"this_property": ["r²SCAN+U relaxation in a fixed cell, 11 runs (52 atoms, 60 k-points, spin-polarised): from 63 s (3 steps) to 6.0 min (6 steps) on 16 vCPUs, summing to 35 min.", "r²SCAN+U single point with band energies, 3 runs (52 atoms, 60 k-points, spin-polarised): from 66 s (bands at 55 k-points) to 1.7 min (bands at 67 k-points) on 16 vCPUs, summing to 4.4 min.", "Together these used 11 vCPU-hours."]}}